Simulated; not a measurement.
{"formula": "KZnF3", "space_group": "Pm-3m", "property": "dielectric response", "method": {"name": "r²SCAN perturbation theory, at 0 K", "program": "dft", "known_error": "In our tests against measurements, in r²SCAN, electronic permittivities of main-group and closed-shell compounds were typically 4% too high (65 crystals), and static ones under 20 were 4% off (85, mostly measured at room temperature)."}, "notes": ["The indices and the reflectance, at normal incidence, hold well below the gap and above the vibrations, and the polarisability is by Clausius and Mossotti's relation.", "Tensors have x along a and y in the plane of a and b, and a Born tensor is that of the atom at its site's listed position, with a row for each direction of the field.", "The listed frequencies are harmonic, at Γ and transverse, with each degenerate set given once. Stability away from Γ wasn't calculated.", "The remaining notes are on the crystal's structure and ground state.", "The gap of a halide in r²SCAN is typically 25 to 35% too narrow, by our tests."], "values": {"static_permittivity": 8.34, "electronic_permittivity": 2.27, "ionic_permittivity": 6.07, "refractive_index": 1.51, "principal_refractive_indices": [1.507, 1.507, 1.507], "birefringence": 0.0, "reflectance_below_the_gap": 0.041, "electronic_polarisability_Å3_per_formula_unit": 4.71, "static_permittivity_tensor": [[8.34, 0, 0], [0, 8.34, 0], [0, 0, 8.34]], "electronic_permittivity_tensor": [[2.27, 0, 0], [0, 2.27, 0], [0, 0, 2.27]], "born_charges_e": [{"site": "K", "mean": 1.18}, {"site": "Zn", "mean": 2.3}, {"site": "F", "mean": -1.16, "tensor": [[-1.69, 0, 0], [0, -0.9, 0], [0, 0, -0.9]]}], "infrared_active_frequencies_cm-1": [132, 190, 425], "permittivity_that_each_adds": [2.1, 3.41, 0.56], "other_optical_frequencies_cm-1": [159], "highest_polar_longitudinal_frequency_cm-1": 497}, "measured": ["The measured highest infrared-active phonon that isn't an LO mode is 408 cm⁻¹, at room temperature, by infrared reflectivity, on a single crystal (Dubrovin et al., arXiv:2110.13026, 2021).", "The measured static permittivity is 8.6, at room temperature, by far-infrared reflectivity, on a single crystal (arXiv:2110.13026, 2021).", "The measured electronic permittivity is 2.17, at room temperature, by infrared reflectivity, on a single crystal (arXiv:2110.13026, 2021).", "A measured frequency includes anharmonicity, which a harmonic one leaves out, and a mode that the measurement doesn't see can lie higher.", "A static permittivity can change greatly with temperature where a phonon is soft.", "Measured: electronic permittivity 2.17 (single crystal, infrared reflectivity at room temperature).", "Measured: highest zone-centre phonon 408.1 cm⁻¹ (single crystal, infrared reflectivity at room temperature).", "Measured: highest zone-centre phonon 440 cm⁻¹ (cubic perovskite, highest of three infrared-active f1u modes, infrared absorption).", "Measured: refractive index 1.53 (at 589 nm).", "Measured: static permittivity 8.6 (single crystal, infrared reflectivity at room temperature).", "Measured: static permittivity 8.85."], "structure": {"cell": {"a": 4.046}, "sites": [["K", "1a", 0, 0, 0], ["Zn", "1b", 0.5, 0.5, 0.5], ["F", "3c", 0, 0.5, 0.5]], "relaxed_in": "r²SCAN", "starting_structure": "a measured one from the Crystallography Open Database"}, "ground_state": {"method": "r²SCAN", "program": "dft", "energy_above_hull_meV_per_atom": 0, "magnetic_order": "none"}, "notes_on_the_results": {"notes": ["Of the 6.07 that the ions add to the mean permittivity, 3.41 comes from the vibration at 190 cm⁻¹ (kinetic energy 62% F and 38% Zn), 2.10 from that at 132 cm⁻¹ (76% K, 12% Zn and 12% F) and 0.56 from that at 425 cm⁻¹ (91% F). The polar vibrations' mean frequency, weighted by what each adds and taken over inverse squares, is 167 cm⁻¹.", "The lowest optical vibration's kinetic energy is 76% K, 12% Zn and 12% F, and the highest one's 91% F.", "The structure's symmetry forbids piezoelectricity."]}, "run_times": {"this_property": ["r²SCAN DFPT Γ-point phonons, permittivity and Born charges with their ground state (5 atoms, 128 k-points, further k-points of its own for the field's response): 13 s on 4 vCPUs (AMD EPYC)."]}}